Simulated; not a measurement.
{"formula": "Ca4ZnO5", "space_group": "I4", "property": "shifts of the vibrations at Γ with pressure", "method": {"name": "harmonic modes at Γ, from force constants by perturbation theory in r²SCAN, in cells with 2% less and more volume, with the shape and atoms relaxed", "program": "The DFT code, with our own scripts for the modes and their slopes", "known_error": "In our tests on 14 insulators without moments, half of 62 measured slopes, all under 10 cm⁻¹ per GPa, were met within 0.4, and nine in ten within 1.1."}, "notes": ["A Grüneisen parameter is −d ln ν/d ln V, and a slope is that times the frequency over the bulk modulus, both at zero pressure and 0 K.", "In our tests, two codes' Grüneisen parameters differed by up to 0.15 for lines above 170 cm⁻¹, and mostly by up to 0.4 for those from 90 to 150, and none under 90 was compared. For a line near 90 cm⁻¹ that pressure softens fast, they were −5.9 and −4.4.", "Polar modes are taken at their transverse frequencies.", "The remaining notes are on the crystal's structure and ground state.", "The gap in r²SCAN is typically 20 to 30% too narrow, by our tests."], "structure": {"cell": {"a": 7.385, "c": 4.776}, "sites": [["Ca", "8c", 0.1011, 0.2965, 0], ["Zn", "2a", 0, 0, 0.4659], ["O", "2a", 0, 0, 0.0358], ["O", "8c", 0.0942, 0.2891, 0.5036]], "relaxed_in": "r²SCAN", "starting_structure": "a calculated one from the Alexandria database"}, "values": {"highest_mode_slope_cm-1_per_GPa": 3.7, "highest_mode_gruneisen_parameter": 0.95, "least_gruneisen_parameter_of_modes_from_50_cm-1": -1.2, "modes": [{"frequency_cm-1": 102, "symmetry": "E", "allowed_in": "Raman and infrared", "gruneisen_parameter": 8.1, "slope_cm-1_per_GPa": 7.2, "kinetic_energy_and_motion": "Zn 70%, O 19%; stretches Zn–O antisymmetrically"}, {"frequency_cm-1": 168, "symmetry": "A", "allowed_in": "Raman and infrared", "gruneisen_parameter": -1.2, "slope_cm-1_per_GPa": -1.8, "kinetic_energy_and_motion": "Zn 75%, Ca 22%"}, {"frequency_cm-1": 197, "symmetry": "B", "allowed_in": "Raman", "gruneisen_parameter": 3.0, "slope_cm-1_per_GPa": 5.1, "kinetic_energy_and_motion": "O 97%; stretches Zn–O antisymmetrically"}, {"frequency_cm-1": 222, "symmetry": "A", "allowed_in": "Raman and infrared", "gruneisen_parameter": 1.15, "slope_cm-1_per_GPa": 2.2, "kinetic_energy_and_motion": "Ca 98%"}, {"frequency_cm-1": 227, "symmetry": "B", "allowed_in": "Raman", "gruneisen_parameter": 1.29, "slope_cm-1_per_GPa": 2.5, "kinetic_energy_and_motion": "Ca 97%"}, {"frequency_cm-1": 239, "symmetry": "B", "allowed_in": "Raman", "gruneisen_parameter": 1.04, "slope_cm-1_per_GPa": 2.1, "kinetic_energy_and_motion": "Ca 95%"}, {"frequency_cm-1": 243, "symmetry": "E", "allowed_in": "Raman and infrared", "gruneisen_parameter": 0.79, "slope_cm-1_per_GPa": 1.7, "kinetic_energy_and_motion": "Ca 88%"}, {"frequency_cm-1": 244, "symmetry": "E", "allowed_in": "Raman and infrared", "gruneisen_parameter": 1.74, "slope_cm-1_per_GPa": 3.7, "kinetic_energy_and_motion": "Ca 65%, O 32%"}, {"frequency_cm-1": 272, "symmetry": "A", "allowed_in": "Raman and infrared", "gruneisen_parameter": 0.44, "slope_cm-1_per_GPa": 1.0, "kinetic_energy_and_motion": "O 74%, Ca 25%"}, {"frequency_cm-1": 298, "symmetry": "E", "allowed_in": "Raman and infrared", "gruneisen_parameter": 0.94, "slope_cm-1_per_GPa": 2.4, "kinetic_energy_and_motion": "Ca 65%, O 30%"}, {"frequency_cm-1": 301, "symmetry": "A", "allowed_in": "Raman and infrared", "gruneisen_parameter": 1.26, "slope_cm-1_per_GPa": 3.3, "kinetic_energy_and_motion": "Ca 67%, O 31%"}, {"frequency_cm-1": 311, "symmetry": "B", "allowed_in": "Raman", "gruneisen_parameter": 0.86, "slope_cm-1_per_GPa": 2.3, "kinetic_energy_and_motion": "Ca 98%"}, {"frequency_cm-1": 346, "symmetry": "B", "allowed_in": "Raman", "gruneisen_parameter": 2.41, "slope_cm-1_per_GPa": 7.2, "kinetic_energy_and_motion": "O 93%; bends ZnO₅ groups"}, {"frequency_cm-1": 347, "symmetry": "E", "allowed_in": "Raman and infrared", "gruneisen_parameter": 2.47, "slope_cm-1_per_GPa": 7.4, "kinetic_energy_and_motion": "O 93%; turns ZnO₅ groups"}, {"frequency_cm-1": 352, "symmetry": "A", "allowed_in": "Raman and infrared", "gruneisen_parameter": 1.04, "slope_cm-1_per_GPa": 3.2, "kinetic_energy_and_motion": "O 81%, Ca 19%"}, {"frequency_cm-1": 376, "symmetry": "A", "allowed_in": "Raman and infrared", "gruneisen_parameter": 1.31, "slope_cm-1_per_GPa": 4.3, "kinetic_energy_and_motion": "O 89%; turns ZnO₅ groups"}, {"frequency_cm-1": 393, "symmetry": "E", "allowed_in": "Raman and infrared", "gruneisen_parameter": 1.53, "slope_cm-1_per_GPa": 5.2, "kinetic_energy_and_motion": "O 92%; bends ZnO₅ groups"}, {"frequency_cm-1": 399, "symmetry": "A", "allowed_in": "Raman and infrared", "gruneisen_parameter": 0.6, "slope_cm-1_per_GPa": 2.1, "kinetic_energy_and_motion": "O 95%; stretches Zn–O symmetrically"}, {"frequency_cm-1": 443, "symmetry": "E", "allowed_in": "Raman and infrared", "gruneisen_parameter": 1.29, "slope_cm-1_per_GPa": 4.9, "kinetic_energy_and_motion": "O 96%; bends ZnO₅ groups"}, {"frequency_cm-1": 453, "symmetry": "B", "allowed_in": "Raman", "gruneisen_parameter": 0.95, "slope_cm-1_per_GPa": 3.7, "kinetic_energy_and_motion": "O 99%; bends ZnO₅ groups"}], "bulk_modulus_GPa": 116, "percent_change_of_axes_for_1_percent_of_volume": {"a": 0.29, "c": 0.43}}, "ground_state": {"method": "r²SCAN", "program": "dft", "energy_above_hull_meV_per_atom": 61, "magnetic_order": "none"}, "notes_on_the_results": {"notes": ["A separate calculation of its harmonic spectrum, by frozen waves, found no imaginary mode at its own wavevectors."]}, "run_times": {"this_property": ["r²SCAN relaxation in a fixed cell, 5 runs (10 atoms, 320 k-points): from 8 s (4 steps) to 22 s (3 steps) on 16 vCPUs, summing to 60 s.", "r²SCAN DFPT Γ-point phonons with their ground state, 3 runs (10 atoms, 81 k-points): 11 to 13 s each on 16 vCPUs (AMD EPYC), summing to 36 s.", "Together these used 26 vCPU-minutes."]}}